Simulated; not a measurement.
{"formula": "Ga5As3Te3", "space_group": "Pmm2", "property": "band gap", "method": {"name": "HSE06, without phonons or spin–orbit coupling, but for the values that name the coupling", "program": "dft", "known_error": "In our tests on 27 semiconductors to which it gave under 1 eV, HSE06 missed the measured gap by 0.2 eV on average."}, "notes": ["The change that spin–orbit coupling makes to the gap is from HSE06 made self-consistent with it.", "Coordinates of k are in the reciprocal axes of the conventional cell."], "caution": "Some of these results are doubtful; see the notes after them.", "values": {"band_gap_eV": 0.4, "gap_type": "indirect, but nearly direct", "valence_top_at": "zone-boundary point k = (0, 0.5, 0)", "conduction_bottom_at": "zone-boundary point k = (0.5, 0, 0.5)", "least_direct_gap_eV": 0.43, "least_direct_gap_at": "Γ", "band_gap_with_spin_orbit_eV": 0.38, "gap_type_with_spin_orbit": "indirect", "least_direct_gap_with_spin_orbit_eV": 0.42}, "structure": {"cell": {"a": 4.062, "b": 12.227, "c": 5.786}, "sites": [["Ga", "1a", 0, 0, 0], ["Ga", "2g", 0, 0.3302, 0.0237], ["Ga", "2h", 0.5, 0.158, 0.4981], ["As", "1c", 0.5, 0, 0.7565], ["As", "2g", 0, 0.1613, 0.2547], ["Te", "1b", 0, 0.5, 0.2844], ["Te", "2h", 0.5, 0.3423, 0.7322]], "relaxed_in": "r²SCAN+rVV10", "starting_structure": "a calculated one, made by putting other elements into a structure from the Materials Project or the Crystallography Open Database and relaxing it with the learned potential PET-OMat"}, "ground_state": {"method": "r²SCAN+rVV10", "program": "dft", "energy_above_hull_meV_per_atom": 17, "band_gap_eV": 0.0, "band_gap_with_spin_orbit_eV": 0.0, "magnetic_order": "none"}, "notes_on_the_results": {"notes": ["In so narrow a gap the coupling may have inverted the bands, which this calculation doesn't check.", "The remaining notes are on the crystal's structure and ground state.", "The ground state's bands, in r²SCAN+rVV10, touch or overlap only slightly, and that functional can close a real gap."]}, "run_times": {"this_property": ["HSE06 single point (11 atoms, 64 k-points): 17 s on 16 vCPUs (AMD EPYC).", "HSE06 single point with band energies, 5 runs (11 atoms): from 18 s (18 k-points, bands at 3 k-points) to 77 s (64 k-points, bands at 4 k-points) on 16 vCPUs (AMD EPYC), summing to 3.4 min.", "HSE06+SOC single point with band energies, 2 runs (11 atoms, 32 k-points): 2.6 min (bands at 1 k-point) and 2.7 min (bands at 4 k-points) on 32 vCPUs (AMD EPYC).", "Together these used 3.8 vCPU-hours."]}}